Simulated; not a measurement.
{"formula": "YMn2Ga2C", "space_group": "P4/mmm", "property": "Bader charges", "method": {"name": "r²SCAN, with Bader's analysis of the density", "program": "our DFT code", "known_error": "In our tests on over 100 crystals, our DFT code's and VASP's mean charges of an element differed by 0.01 e in the median, and by about 0.3 e at most, in perchlorates, where our DFT code's match a calculation with all the electrons."}, "notes": ["A Bader charge is not an oxidation state: in a salt it's usually smaller, and in an alloy it also counts how the atoms share the space.", "Our own script averages the atoms' charges, and gives any maximum of the density on a bond between two like atoms of a non-metal or metalloid to those atoms.", "Electrons between the atoms, as in an electride, count as an atom's unless the density has a maximum there.", "The remaining notes are on the crystal's structure and ground state.", "r²SCAN can give a metal moments that are too large, or that the real one lacks, and can choose the wrong order."], "values": {"mean_charges_e": {"Y": 1.7, "Mn": 0.63, "Ga": -0.73, "C": -1.5}, "mean_basin_volumes_Å3": {"Y": 15.5, "Mn": 11.5, "Ga": 19.6, "C": 12.6}}, "structure": {"cell": {"a": 4.035, "c": 5.551}, "sites": [["Y", "1a", 0, 0, 0], ["Mn", "2e", 0, 0.5, 0.5], ["Ga", "2h", 0.5, 0.5, 0.2172], ["C", "1b", 0, 0, 0.5]], "relaxed_in": "r²SCAN", "starting_structure": "a calculated one from the Alexandria database"}, "ground_state": {"method": "r²SCAN", "program": "our DFT code", "energy_above_hull_meV_per_atom": 8, "magnetic_order": "antiferromagnetic"}, "run_times": {"this_property": ["Our DFT code, r²SCAN single point with Bader charges (12 atoms, 486 k-points, spin-polarised): 31 s on 16 vCPUs (AMD EPYC)."]}}